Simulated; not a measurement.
{"formula": "Y3Ni7Ge4", "space_group": "C2/m", "property": "relaxed structure and formation energy", "method": {"name": "r²SCAN", "program": "dft", "known_error": "On alloys and other crystals with few anions or none in our tests, it missed measured formation enthalpies by 0.05 eV per atom and volumes by 1.5% on average. Its competing phases and elements may have used any of our builds. Put on one zero, their energies agreed within 0.13 meV per atom in nine of ten, but about one magnetic run in fifty ended in another state."}, "notes": ["A learned potential took the relaxation's first steps, and DFT finished it. No distortion of lower symmetry was looked for, except any that an order of spins or orbitals brings, so the crystal may be unstable against one.", "The hull is built from a list of measured and predicted phases of these elements, in the same method. Most of those were relaxed by a learned potential and then loosely by DFT, which in a few left the potential's cell as it was.", "In our tests the cohesive energies of 22 transition metals missed by 0.4 eV per atom on average, and a compound carries its elements' errors in proportion.", "The states at the Fermi level are averaged over about 0.1 eV.", "A label such as Y1 counts that element's sites, in the structure's order.", "The formation energy is relative to hcp Y (ferromagnetic in r²SCAN, unlike the real metal; the moments lower that metal by about 40 meV per Y atom), ferromagnetic fcc Ni and diamond Ge.", "Our list of phases has no other structure of this formula, so none was compared."], "structure": {"cell": {"a": 14.943, "b": 3.987, "c": 8.794, "beta": 125.99}, "sites": [["Y", "2a", 0, 0, 0], ["Y", "4i", 0.3193, 0, 0.3107], ["Ni", "2c", 0, 0, 0.5], ["Ni", "4i", 0.128, 0, 0.8577], ["Ni", "4i", 0.315, 0, 0.6683], ["Ni", "4i", 0.4989, 0, 0.7181], ["Ge", "4i", 0.119, 0, 0.3995], ["Ge", "4i", 0.3318, 0, 0.9675]], "relaxed_in": "r²SCAN", "before_relaxation": {"source": "a calculated one from the Alexandria database", "space_group": "C2/m", "cell": {"a": 15.044, "b": 4.029, "c": 8.851, "beta": 125.88}, "sites": [["Y", "2a", 0, 0, 0], ["Y", "4i", 0.3181, 0, 0.3109], ["Ni", "2c", 0, 0, 0.5], ["Ni", "4i", 0.1299, 0, 0.8586], ["Ni", "4i", 0.3167, 0, 0.6724], ["Ni", "4i", 0.4991, 0, 0.7167], ["Ge", "4i", 0.1201, 0, 0.3998], ["Ge", "4i", 0.3319, 0, 0.968]]}}, "values": {"formation_energy_eV_per_atom": -0.598, "energy_above_hull_meV_per_atom": 43, "cohesive_energy_eV_per_atom": 4.92, "band_gap_eV": 0.0, "states_at_fermi_level_per_eV_per_atom": 0.62, "unenhanced_sommerfeld_coefficient_mJ_per_K2_per_mol_of_atoms": 1.45, "density_g_per_cm3": 7.58, "volume_Å3_per_atom": 15.14, "magnetic_order": "none", "dimensions_of_bonding": 3, "is_polar": false, "nearest_neighbours_Å": {"Ni–Ge": 2.37, "Y–Ni": 2.83}, "neighbours": {"Y1": "10 Ni (2 at 2.83, 4 at 3.17 and 4 at 3.26 Å) and 6 Ge (2 at 2.86 and 4 at 3.09 Å)", "Y2": "10 Ni at 2.86 to 3.26 Å and 5 Ge (2 at 2.92, 2 at 2.93 and 1 at 3.13 Å) [1 more Ge at 3.51 Å]", "Ni1": "2 Ge at 2.41 Å, 6 Ni (2 at 2.55 and 4 at 2.77 Å) and 4 Y at 2.96 Å", "Ni2": "3 Ge (2 at 2.37 and 1 at 2.60 Å), 3 Ni (2 at 2.53 and 1 at 2.55 Å) and 4 Y (1 at 2.83, 2 at 2.86 and 1 at 3.26 Å) [1 more Ge at 2.99 Å]", "Ni3": "4 Ge (2 at 2.45, 1 at 2.46 and 1 at 2.49 Å), 1 Ni at 2.52 Å and 5 Y (2 at 2.91, 1 at 3.18 and 2 at 3.26 Å) [2 more Ni at 3.12 Å]", "Ni4": "3 Ge (1 at 2.41 and 2 at 2.45 Å), 5 Ni (1 at 2.52, 2 at 2.53 and 2 at 2.77 Å) and 4 Y (1 at 2.87, 1 at 2.96 and 2 at 3.17 Å)", "Ge1": "6 Ni (1 at 2.41, 4 at 2.45 and 1 at 2.46 Å) and 3 Y (1 at 2.86 and 2 at 2.92 Å)", "Ge2": "5 Ni at 2.37 to 2.60 Å and 5 Y (2 at 2.93, 2 at 3.09 and 1 at 3.13 Å)"}, "shortest_distances_of_other_pairs_Å": {"Ge–Ge": 3.45, "Y–Y": 3.86}, "lowest_mixture_of_other_formulas": [{"formula": "YNi3Ge2", "space_group": "C2/m", "share_of_atoms": 0.429, "formation_energy_eV_per_atom": -0.621, "structure_is_from": "Alexandria"}, {"formula": "YNi4Ge", "space_group": "Cmmm", "share_of_atoms": 0.286, "formation_energy_eV_per_atom": -0.48, "structure_is_by_analogy": true}, {"formula": "YNiGe", "space_group": "Pnma", "share_of_atoms": 0.286, "formation_energy_eV_per_atom": -0.831, "structure_is_from": "the Materials Project"}], "energy_above_that_mixture_meV_per_atom": 43}, "notes_on_the_results": {"notes": ["The relaxed crystal is itself among the listed phases, one from Alexandria.", "No lower state came from starting with parallel or opposed spins."]}, "run_times": {"relaxation_and_ground_state": ["The learned potential PET-OMat, first guess at the structure, which DFT may not use (14 atoms): 7 s on 4 vCPUs (Intel Xeon).", "r²SCAN single point, 3 runs (14 atoms): from 16 s (144 k-points, light settings) to 22 s (48 k-points, spin-polarised) on 4 vCPUs (AMD EPYC), summing to 57 s.", "r²SCAN single point, 9 runs: from 9 s (14 atoms, 144 k-points, spin-polarised, light settings) to 34 s (28 atoms, 80 k-points, spin-polarised, light settings) on 16 vCPUs, summing to 2.3 min.", "r²SCAN relaxation (14 atoms, 225 k-points, 5 steps): 18 s on 16 vCPUs (AMD EPYC).", "r²SCAN single point with band energies (14 atoms, 240 k-points, bands at 315 k-points): 20 s on 16 vCPUs (AMD EPYC).", "Together these used 51 vCPU-minutes."]}}